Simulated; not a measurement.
{"formula": "RbBa2SbO5", "space_group": "Immm", "property": "relaxed structure and formation energy", "method": {"name": "r²SCAN", "program": "dft", "known_error": "On oxides and halides in our tests, it missed measured formation enthalpies by 0.07 eV per atom and volumes by 1% on average. Its competing phases and elements may have used any of our builds. Put on one zero, their energies agreed within 0.13 meV per atom in nine of ten, but about one magnetic run in fifty ended in another state."}, "notes": ["A learned potential took the relaxation's first steps, and DFT finished it. No distortion of lower symmetry was looked for, except any that an order of spins or orbitals brings, so the crystal may be unstable against one.", "The values with spin–orbit coupling rest on a further run, with no atom moved. All the others leave it out.", "The hull is built from a list of measured and predicted phases of these elements, in the same method. Most of those were relaxed by a learned potential and then loosely by DFT, which in a few left the potential's cell as it was.", "A label such as O1 counts that element's sites, in the structure's order.", "The formation energy is relative to bcc Rb, bcc Ba, rhombohedral Sb and O₂ molecules.", "Our list of phases has no other structure of this formula, so none was compared.", "The gap in r²SCAN is typically 20 to 30% too narrow, by our tests."], "structure": {"cell": {"a": 4.12, "b": 6.511, "c": 11.958}, "sites": [["Rb", "2a", 0, 0, 0], ["Ba", "4j", 0.5, 0, 0.2733], ["Sb", "2c", 0.5, 0.5, 0], ["O", "2d", 0.5, 0, 0.5], ["O", "8l", 0, 0.2098, 0.3778]], "relaxed_in": "r²SCAN", "before_relaxation": {"source": "a guess, made by putting other elements into another crystal's structure, and relaxing or resizing it with learned potentials", "space_group": "Immm", "cell": {"a": 4.15, "b": 6.492, "c": 11.91}, "sites": [["Rb", "2a", 0, 0, 0], ["Ba", "4j", 0.5, 0, 0.2738], ["Sb", "2c", 0.5, 0.5, 0], ["O", "2d", 0.5, 0, 0.5], ["O", "8l", 0, 0.2105, 0.3772]]}}, "values": {"formation_energy_eV_per_atom": -2.321, "energy_above_hull_meV_per_atom": 0, "cohesive_energy_eV_per_atom": 4.72, "band_gap_eV": 3.26, "gap_is_direct": false, "least_direct_gap_eV": 3.31, "density_g_per_cm3": 5.82, "volume_Å3_per_atom": 17.82, "magnetic_order": "none", "formation_energy_with_spin_orbit_eV_per_atom": -2.317, "band_gap_with_spin_orbit_eV": 3.26, "least_direct_gap_with_spin_orbit_eV": 3.31, "dimensions_of_bonding": 3, "is_polar": false, "nearest_neighbours_Å": {"Sb–O": 2.0, "Ba–O": 2.61, "Rb–O": 3.15}, "neighbours": {"Rb": "10 O (8 at 3.15 and 2 at 3.26 Å)", "Ba": "7 O (2 at 2.61, 1 at 2.71 and 4 at 2.77 Å)", "Sb": "6 O (4 at 2.00 and 2 at 2.06 Å) [SbO₆ octahedron, angles 86 to 94°]", "O1": "2 Sb at 2.06 Å (180° apart), 2 Ba at 2.71 Å and 2 Rb at 3.26 Å", "O2": "1 Sb at 2.00 Å, 3 Ba (1 at 2.61 and 2 at 2.77 Å) and 2 Rb at 3.15 Å"}, "shortest_distances_of_other_pairs_Å": {"Ba–Sb": 3.4, "Rb–Sb": 3.85, "Rb–Ba": 3.86, "Ba–Ba": 3.89}, "lowest_mixture_of_other_formulas": [{"formula": "RbBa3SbO6", "space_group": "R-3c", "share_of_atoms": 0.489, "formation_energy_eV_per_atom": -2.419, "structure_is_by_analogy": true}, {"formula": "Ba4Sb2O9", "space_group": "P6_3/m", "share_of_atoms": 0.333, "formation_energy_eV_per_atom": -2.485, "structure_is_by_analogy": true}, {"formula": "Rb3SbO4", "space_group": "Pnma", "share_of_atoms": 0.178, "formation_energy_eV_per_atom": -1.695, "structure_is_from": "Alexandria"}], "energy_above_that_mixture_meV_per_atom": -9}, "notes_on_the_results": {"notes": ["Through its 7 O, Ba shares faces with 2 Sb, edges with 6 Ba, and corners with 1 Ba and 2 Sb. Through its 6 O, Sb shares faces with 4 Ba, and corners with 4 Ba and 2 Sb (Sb–O–Sb 180°). That count leaves out Rb.", "The relaxed crystal is itself among the listed phases, one built by analogy with a form of RbBa₂BiO₅.", "No moments survive from a start with parallel spins.", "The band gap is indirect, from the zone-boundary point k = (0.5, 0, 0.5) to Γ. The least direct gap lies at Γ. Here k is in the reciprocal axes of the conventional cell."]}, "run_times": {"relaxation_and_ground_state": ["The learned potential PET-MAD, first guess at the structure, which DFT may not use (9 atoms): 10 s on 4 vCPUs (Intel Xeon).", "r²SCAN single point, 3 runs (9 atoms): from 4 s (45 k-points) to 16 s (240 k-points) on 4 vCPUs (Intel Xeon), summing to 29 s.", "r²SCAN relaxation (9 atoms, 72 k-points, 6 steps): 9 s on 4 vCPUs (Intel Xeon).", "r²SCAN single point with band energies, 2 runs (9 atoms, 72 k-points): 8 s (bands at 18 k-points) and 12 s (bands at 79 k-points) on 4 vCPUs (Intel Xeon).", "r²SCAN+SOC single point with band energies (9 atoms, 45 k-points, bands at 10 k-points): 8 s on 4 vCPUs (Intel Xeon).", "Together these used 5.1 vCPU-minutes."]}}